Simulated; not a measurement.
{"formula": "MgInGaF6", "space_group": "P312", "property": "elastic stiffness", "method": {"name": "r²SCAN, from the stresses under strains of about 1% with the atoms relaxed, at 0 K", "program": "dft", "known_error": "In our tests of r²SCAN on semiconductors and insulators without moments, the bulk modulus was typically 6% from the measured one (167 crystals), and the shear modulus 4%, mostly too high (57)."}, "notes": ["The constants are the independent ones, in Voigt's notation, with x along a and y in the plane of a and b.", "The first three moduli are a polycrystal's, as Hill's means of Reuss's and Voigt's bounds, and they give the sound speeds and the Debye temperature. The hydrostatic bulk modulus is a single crystal's, in the limit of zero pressure. The minimum conductivity is Cahill's estimate of what vibrations alone would carry in the same solid fully disordered, at high temperature, and isn't the crystal's.", "An elastically stable crystal can still have unstable vibrations.", "The remaining notes are on the crystal's structure and ground state.", "The gap of a halide in r²SCAN is typically 25 to 35% too narrow, by our tests."], "structure": {"cell": {"a": 5.213, "c": 5.99}, "sites": [["Mg", "1a", 0, 0, 0], ["In", "1d", "1/3", "2/3", 0.5], ["Ga", "1e", "2/3", "1/3", 0], ["F", "6l", 0.3464, 0.0515, 0.823]], "relaxed_in": "r²SCAN", "starting_structure": "a calculated one from the Alexandria database"}, "values": {"bulk_modulus_GPa": 41.9, "shear_modulus_GPa": 15.0, "young_modulus_GPa": 40.2, "poisson_ratio": 0.34, "elastically_stable": true, "elastic_constants_GPa": {"C11": 85.1, "C12": 42.9, "C13": 25.7, "C33": 45.7, "C44": 10.3, "C15": 3.7}, "density_g_per_cm3": 3.8, "hydrostatic_bulk_modulus_GPa": 38.8, "bulk_modulus_bounds_GPa": [38.8, 44.9], "shear_modulus_bounds_GPa": [13.5, 16.4], "universal_anisotropy_index": 1.2, "bulk_over_shear_modulus": 2.79, "young_moduli_along_x_y_z_GPa": [56.5, 56.5, 35.4], "linear_compressibilities_along_x_y_z_per_TPa": [4.42, 4.42, 16.9], "longitudinal_sound_speed_km_per_s": 4.03, "transverse_sound_speed_km_per_s": 1.99, "mean_sound_speed_km_per_s": 2.23, "debye_temperature_K": 265, "minimum_lattice_thermal_conductivity_W_per_m_K": 0.71}, "ground_state": {"method": "r²SCAN", "program": "dft", "energy_above_hull_meV_per_atom": 34, "magnetic_order": "none"}, "run_times": {"this_property": ["r²SCAN relaxation in a fixed cell for the elastic constants, 4 runs (9 atoms, 150 k-points, 5 steps): 10 to 15 s each on 16 vCPUs (AMD EPYC), summing to 52 s.", "r²SCAN relaxation in a fixed cell for the elastic constants (9 atoms, 150 k-points, 1 step): 9 s on 4 vCPUs (AMD EPYC).", "Together these used 14 vCPU-minutes."]}}